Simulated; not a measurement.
{"formula": "Ca2Ni2Ga3", "space_group": "C2/m", "property": "electric field gradients and quadrupole couplings", "method": {"name": "r²SCAN", "program": "our DFT code", "known_error": "In our tests on 74 crystals, 83 quadrupole couplings of various elements lay typically 10% from the measured ones, and within 25% four times in five, though small ones can be far off."}, "notes": ["The gradients are for atoms at rest. Vzz is the tensor's principal value of largest size. A coupling is the size of eQVzz/h, for the isotope's tabulated quadrupole moment Q (Stone, IAEA, INDC(NDS)-0833, 2021). A site's number counts its element's sites in the structure's order.", "The gradient at Ni is less sure than the known error says. In our repeats of gradients over 0.3 × 10²¹ V/m² that passed our other checks, our DFT code's and VASP's sizes differed by over a quarter at 17 of 48 sites of Ni and 12 of 44 of Ir, against 4% of all others."], "caution": "Some of these results are doubtful; see the notes after them.", "structure": {"cell": {"a": 10.37, "b": 3.977, "c": 7.11, "beta": 119.64}, "sites": [["Ca", "4i", 0.3606, 0, 0.2344], ["Ni", "4i", 0.3797, 0, 0.8017], ["Ga", "2a", 0, 0, 0], ["Ga", "4i", 0.1525, 0, 0.4425]], "relaxed_in": "r²SCAN", "starting_structure": "a calculated one from the Alexandria database"}, "values": {"sites": {"Ca": {"Vzz_1e21_V_per_m2": -3.44, "asymmetry": 0.55, "isotope": "43Ca", "quadrupole_coupling_size_MHz": 3.39, "highest_NQR_line_MHz": 0.703}, "Ni": {"Vzz_1e21_V_per_m2": 2.97, "asymmetry": 0.92, "isotope": "61Ni", "quadrupole_coupling_size_MHz": 11.6, "highest_NQR_line_MHz": 6.6}, "Ga1": {"Vzz_1e21_V_per_m2": -11.8, "asymmetry": 0.86, "Vzz_axis": "along b", "isotope": "69Ga", "quadrupole_coupling_size_MHz": 49.0, "highest_NQR_line_MHz": 27.3}, "Ga2": {"Vzz_1e21_V_per_m2": 6.29, "asymmetry": 0.48, "Vzz_axis": "at 69° to its shortest bond (to Ni)", "isotope": "69Ga", "quadrupole_coupling_size_MHz": 26.0, "highest_NQR_line_MHz": 13.5}}}, "ground_state": {"method": "r²SCAN", "program": "our DFT code", "energy_above_hull_meV_per_atom": 33, "magnetic_order": "none"}, "notes_on_the_results": {"notes": ["By Löwdin's projections, Ga1's p orbital along the axis of Vzz holds 1.01 electrons, and the two across it 0.81 each on average; Ga2's p orbital along the axis of Vzz holds 0.78 electrons, and the two across it 0.84 each on average. These counts move charge from anions to cations, so they compare only between sites with like neighbours, and to about 0.03 electron. In our tests such counts followed large changes of a gradient, but not always those of about 10%.", "At Ca and Ni, a coarser mesh of k-points may change the gradient by up to a quarter, or by 0.04 × 10²¹ V/m² where it is small.", "Where the asymmetry is near 1, Vzz's sign and axis say little."]}, "run_times": {"this_property": ["Our DFT code, r²SCAN single point with electric field gradients, 2 runs (7 atoms): 21 s (1,536 k-points) and 31 s (3,240 k-points) on 16 vCPUs (AMD EPYC).", "Our DFT code, r²SCAN single point (7 atoms, 756 k-points): 17 s on 16 vCPUs (AMD EPYC).", "Together these used 18 vCPU-minutes."]}}